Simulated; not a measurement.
{"title": "On bare wurtzite ZnO(10-10), one Zn atom takes 2 HCOO", "sort": "removal by an acid", "process": "A model of a step in thermal atomic layer etching. Materials and reagents are varied systematically, so this pair needn't be a known or workable etch.", "surface": "bare wurtzite ZnO(10-10). The reacting atom is one of the top Zn atoms, chosen for its low coordination. It starts with 3 O as neighbours.", "notation": "Each energy is that of its equation's right side less the left, so it's negative where energy is released. What isn't in square brackets is a gas.", "series": [{"series": "On oxides, a metal atom takes 2 HCOO", "what_changes": "the surface", "here": "bare wurtzite ZnO(10-10)"}, {"series": "On bare wurtzite ZnO(10-10), one Zn atom takes 2 of an anionic ligand", "what_changes": "the ligand", "here": "HCOO"}, {"series": "On bare wurtzite ZnO(10-10), one Zn atom takes one HCOO after another", "what_changes": "their number", "here": 2}, {"series": "On oxides, a metal atom takes as many HCOO as its valence", "what_changes": "the surface", "here": "bare wurtzite ZnO(10-10)"}], "method": {"slab": "The slab was cut from the bulk crystal, with 4 bilayers, of which the lowest 2 are held. Its back is bare and relaxed. For this record DFT relaxed all but the 64 held atoms of the slab's 128 (Zn₆₄O₆₄), in a periodic cell of 12.23 by 12.23 Å at 116° (1.34 nm²) that is 30 Å high.", "dft": "Plane-wave PAW DFT in our DFT code, with a cutoff of 570 eV (around which the plane waves fade out), the Γ point alone, Gaussian smearing of 0.02 eV and a dipole correction. Each gas is one molecule in a box, at the same cutoff. Structures were converged on r²SCAN+rVV10's own forces, to 0.03 eV/Å unless a doubt says otherwise, by our optimiser, in which a learned potential only chooses the next point. Each energy is then a single point with a search for lower electronic states, magnetic ones included. The values in HSE06-D3(BJ), rev-vdW-DF2, RPBE and ωB97M-V are such single points on r²SCAN+rVV10's structures, and not those methods' own minima or saddles. RPBE has no dispersion term, so can put a state that dispersion binds, as it does a large adsorbed molecule, far too high.", "search": "Each changed surface was searched with the potential PET-MAD-S 1.6, learned from r²SCAN without spin, with D3(BJ) added, in 432 to 480 relaxations from random starts, short hot dynamics, ligands placed anew, hops of anions and hops of protons. Only forms in which every ligand is whole and bonded to the reacting atom, and no other metal atom has moved by over 1.6 Å, were counted. Those counts include a deeper search, from new starts and with more moves of anions, for the surface with 1 HCOO on its Zn atom and 1 H on its O atoms, the surface with 2 HCOO on its Zn atom and 2 H on its O atoms and the surface without its Zn atom and with 2 H in its place. The vacancy was also searched without the limit on moves, which gained 0.1 eV at most. Molecules' shapes and spins were searched with the learned potential OrbMol-v2. DFT relaxed the lowest one or few of each, and its own lowest is given. A lower form may exist.", "crystal": "The bulk crystal is ZnO in the space group P6_3mc, relaxed in r²SCAN+rVV10, with a 7×7×4 mesh of k-points."}, "known_errors": ["This sort missed our check against whether acetylacetone etches oxide powders continuously, a little or not at all, which tests only an order. Over 9 cases, the energy of an atom's whole removal from one flat face in r²SCAN+rVV10 put 7 of 20 like pairs (35%) in the measured order, where the mark was 75% and chance gives 50%. So these energies alone don't tell which oxides an acid etches. No other acid was tested. Split afterwards, 4 of 6 pairs of one valence were right, but only 3 of the other 14. The likely reason is that these energies lack the entropy of the gas that is used up, and so favour a metal that takes more ligands.", "A search with twice the effort and another seed led DFT to a form of one of the changed surfaces over 0.1 eV lower in 11 of 46 repeated cases (by up to 1.33 eV). Those repeats were made without any deeper search. On halides, slabs with 1.5 to 2.1 times the atoms changed 12 cases' energies by 0.076 eV on average (2.1% of their mean size), and by at most 0.22. VASP, on the same structures and where it found the same total moments, changed 26 cases' energies by 0.035 eV on average (1.3% of their mean size), and by at most 0.18. A finer k-mesh changed 24 cases' energies by 0.007 eV on average (0.2% of their mean size), and by at most 0.08.", "With two or more ligands on the atom, one search alone can miss a far lower form. ", "Molecules and crystals passed our check of the changes between like cases, against measured or tabulated enthalpies, which include the vibrations that these energies lack. r²SCAN+rVV10's mean errors, with their shares of the enthalpies' mean size, were 0.17 eV (5%) for 19 sublimations of halides, 0.10 eV (9%) for 13 gaseous dimers and adducts, 0.31 eV (33%) for 9 gas reactions that each exchange two to four F for Cl (half of it from InF₃ alone) and 0.33 eV (35%) for 4 reactions that form gaseous acetylacetonates. In the first two groups its values mostly lie above the enthalpies. On r²SCAN+rVV10's structures the four shares were 4, 8, 50 and 52% in HSE06-D3(BJ); 11, 10, 39 and 46% in rev-vdW-DF2; 43, 42, 41 and 53% in RPBE; 4, 5, 35 and 24% in ωB97M-V.", "Energies are electronic ones, extrapolated to no smearing, with no zero-point, thermal or entropy terms and no spin–orbit coupling. They hold for this slab and coverage, and the slab's size wasn't varied for this case.", "These are differences between minima. No barrier was calculated, nor any decomposition of the ligands, and each gas is the one written molecule, though some would condense or form larger ones."], "values": [{"quantity": "energy to take up the last ligand from its acid", "definition": "[the surface with 1 HCOO on its Zn atom and 1 H on its O atoms] + HCOOH → [the surface with 2 HCOO on its Zn atom and 2 H on its O atoms]", "eV": {"r²SCAN+rVV10": -1.73, "HSE06-D3(BJ)": -1.62, "rev-vdW-DF2": -1.44, "RPBE": -0.73, "ωB97M-V": -1.74}, "agreement": "The 4 methods with dispersion agree on the sign, and span 0.30 eV, or 17% of r²SCAN+rVV10's value. RPBE, without dispersion, has the same sign as r²SCAN+rVV10."}, {"quantity": "energy for the atom to leave with its ligands", "definition": "[the surface with 2 HCOO on its Zn atom and 2 H on its O atoms] → [the surface without its Zn atom and with 2 H in its place] + Zn(HCOO)₂", "eV": {"r²SCAN+rVV10": 3.81, "HSE06-D3(BJ)": 3.72, "rev-vdW-DF2": 3.16, "RPBE": 1.73, "ωB97M-V": 3.77}, "agreement": "The 4 methods with dispersion agree on the sign, and span 0.65 eV, or 17% of r²SCAN+rVV10's value. RPBE, without dispersion, has the same sign as r²SCAN+rVV10."}, {"quantity": "energy of the whole removal from this site", "definition": "[the starting surface] + 2 HCOOH → [the surface without its Zn atom and with 2 H in its place] + Zn(HCOO)₂", "eV": {"r²SCAN+rVV10": -0.32, "HSE06-D3(BJ)": -0.23, "rev-vdW-DF2": -0.36, "RPBE": -0.56, "ωB97M-V": -0.38}, "agreement": "The 4 methods with dispersion agree on the sign, and span 0.15 eV, or 47% of r²SCAN+rVV10's value. RPBE, without dispersion, has the same sign as r²SCAN+rVV10."}, {"quantity": "energy of the whole removal from the bulk crystal", "definition": "[one Zn atom's share of the bulk crystal] + 2 HCOOH → Zn(HCOO)₂ + H₂O", "eV": {"r²SCAN+rVV10": 0.93, "HSE06-D3(BJ)": 0.93, "rev-vdW-DF2": 0.74, "RPBE": 0.2, "ωB97M-V": 0.87}, "agreement": "The 4 methods with dispersion agree on the sign, and span 0.19 eV, or 20% of r²SCAN+rVV10's value. RPBE, without dispersion, has the same sign as r²SCAN+rVV10."}], "notes": ["In the search for the surface with 2 HCOO on its Zn atom and 2 H on its O atoms, the learned potential met a form 0.84 eV below its own lowest, in which a ligand was no longer bonded to the reacting atom, and which DFT didn't calculate. That form was passed over, so the state may be metastable."], "states": {"about": "All of these are r²SCAN+rVV10's, unless a key names another method. An atom's number is its place in the cell, and a bonded neighbour is any atom within about 1.3 times the sum of the covalent radii. A slab's gap and edges are those of the whole thin slab at its k-points, surface states and underside included, so they aren't the material's own. Where a molecule has no bound empty level, its LUMO is a state of its box. The dipole is the whole cell's, and is positive where its positive end is on top. Numbers differ from state to state. Positions are those of the reacting atom, its ligands and their bonded neighbours, or of the atoms around a vacancy, with the vacuum along +z.", "each": [{"state": "the starting surface", "formula": "Zn₆₄O₆₄", "bonded_neighbours_Å": {"Zn115": "O123 1.84, O107 1.91, O110 1.91"}, "bonds_that_tie_it_to_the_surface_Å": {"Zn115": [1.84, 1.91, 1.91]}, "bader_charges_e": {"Zn115": 1.25}, "gap_eV": {"r²SCAN+rVV10": 1.26, "HSE06-D3(BJ)": 2.55}, "band_edges_from_the_vacuum_eV": {"r²SCAN+rVV10": {"highest_filled": -5.91, "lowest_empty": -4.65}, "HSE06-D3(BJ)": {"highest_filled": -6.72, "lowest_empty": -4.17}}, "dipole_e_Å": -0.02, "positions_Å": "O107 -3.77 9.94 14.35; O110 -5.47 7.20 14.35; Zn115 -3.92 8.13 14.97; O123 -2.39 7.18 15.32"}, {"state": "the surface with 1 HCOO on its Zn atom and 1 H on its O atoms", "formula": "Zn₆₄CH₂O₆₆", "other_starts_relaxed_by_dft_lie_higher_by_eV": [0.17, 0.39, 0.55], "bonded_neighbours_Å": {"Zn115": "O107 1.92, O110 1.94, O131 1.94, O123 2.07", "H133": "O123 0.96"}, "bonds_that_tie_it_to_the_surface_Å": {"Zn115": [1.92, 1.94, 2.07]}, "ligands'_bonds_to_metal_atoms_Å": ["HCOO: O129–Zn116 1.98, O131–Zn115 1.94"], "rise_from_its_starting_place_Å": 0.34, "bader_charges_e": {"Zn115": 1.33, "O129": -1.25, "O131": -1.26, "sum over the ligands": -0.7}, "gap_eV": {"r²SCAN+rVV10": 1.29, "HSE06-D3(BJ)": 2.59}, "dipole_e_Å": 0.12}, {"state": "the surface with 2 HCOO on its Zn atom and 2 H on its O atoms", "formula": "Zn₆₄C₂H₄O₆₈", "other_starts_relaxed_by_dft_lie_higher_by_eV": [0.11, 0.2, 0.24], "bonded_neighbours_Å": {"Zn115": "O110 1.98, O107 2.01, O129 2.06, O123 2.10, O136 2.14", "H133": "O128 0.98", "H138": "O123 0.97"}, "bonds_that_tie_it_to_the_surface_Å": {"Zn115": [1.98, 2.01, 2.1]}, "ligands'_bonds_to_metal_atoms_Å": ["HCOO: O129–Zn115 2.06, O131–Zn118 1.96", "HCOO: O134–Zn116 1.97, O136–Zn115 2.14"], "rise_from_its_starting_place_Å": 0.59, "bader_charges_e": {"Zn115": 1.37, "O129": -1.28, "O131": -1.24, "O134": -1.25, "O136": -1.28, "sum over the ligands": -1.45}, "gap_eV": {"r²SCAN+rVV10": 1.32, "HSE06-D3(BJ)": 2.61}, "band_edges_from_the_vacuum_eV": {"r²SCAN+rVV10": {"highest_filled": -5.73, "lowest_empty": -4.41}, "HSE06-D3(BJ)": {"highest_filled": -6.6, "lowest_empty": -3.98}}, "dipole_e_Å": 0.13, "positions_Å": "O107 -3.75 9.85 14.36; O110 -5.44 7.24 14.41; Zn115 -4.21 8.30 15.55; Zn116 -2.34 10.85 15.37; Zn118 -5.71 5.50 15.37; O123 -2.41 7.24 15.29; O128 -6.93 9.98 15.24; O129 -4.22 7.20 17.30; C130 -5.16 6.55 17.84; O131 -6.08 5.93 17.25; H132 -5.17 6.52 18.94; H133 -6.54 9.92 16.14; O134 -3.14 11.13 17.14; C135 -4.28 10.71 17.46; O136 -4.93 9.78 16.92; H137 -4.75 11.21 18.33; H138 -2.24 7.05 16.22"}, {"state": "HCOOH", "formula": "CH₂O₂", "bonded_neighbours_Å": {"H1": "O2 0.97"}, "bader_charges_e": {"H1": 0.59, "O4": -1.21}}, {"state": "the surface without its Zn atom and with 2 H in its place", "formula": "Zn₆₃H₂O₆₄", "other_starts_relaxed_by_dft_lie_higher_by_eV": [0.09, 0.2], "bonded_neighbours_Å": {"H128": "O122 0.96", "H129": "O110 0.98", "O107": "Zn115 1.88, Zn104 1.93, Zn83 1.93", "O110": "H129 0.98, Zn117 1.96, Zn103 2.04, Zn86 2.06", "O122": "H128 0.96, Zn102 1.93, Zn99 1.94"}, "gap_eV": {"r²SCAN+rVV10": 1.29, "HSE06-D3(BJ)": 2.58}, "dipole_e_Å": 0.09, "positions_Å": "O107 -3.80 9.80 14.37; O110 -5.43 7.28 14.33; O122 -2.07 6.98 15.39; H128 -2.56 7.30 16.15; H129 -4.73 7.89 14.66"}, {"state": "Zn(HCOO)₂", "formula": "ZnC₂H₂O₄", "bonded_neighbours_Å": {"Zn1": "O8 2.02, O4 2.02, O6 2.02, O2 2.02, C3 2.31, C7 2.31"}, "bader_charges_e": {"Zn1": 1.33, "O2": -1.22, "O4": -1.22, "O6": -1.22, "O8": -1.22}, "homo_lumo_gap_eV": {"r²SCAN+rVV10": 6.13, "HSE06-D3(BJ)": 7.55}, "positions_Å": "Zn1 9.50 7.94 8.17; O2 10.70 7.51 6.61; C3 11.66 7.86 7.35; O4 11.46 8.25 8.53; H5 12.68 7.82 6.95; O6 8.02 6.97 9.14; C7 7.34 8.02 9.00; O8 7.82 9.03 8.42; H9 6.32 8.06 9.39"}, {"state": "H₂O", "formula": "H₂O", "bonded_neighbours_Å": {"H1": "O2 0.96"}, "bader_charges_e": {"H1": 0.57, "O2": -1.14}}]}, "run_times": ["r²SCAN+rVV10 relaxation in our DFT code, with the learned potential PET-MAD choosing the steps, 15 runs (128 to 138 atoms): 30 to 75 s each on 16 vCPUs (AMD EPYC).", "r²SCAN+rVV10 single point in our DFT code, with a search for lower electronic states, 15 runs (128 to 138 atoms): 63 to 93 s each on 16 vCPUs (AMD EPYC).", "search for low forms with the learned potential PET-MAD and D3(BJ), 6 runs (129 to 138 atoms): 1,386 to 2,587 s each on 16 vCPUs (AMD EPYC, Intel Xeon).", "search for low forms with the learned potential PET-MAD and D3(BJ), 3 runs (128 to 129 atoms): 1,437 to 2,413 s each on 32 vCPUs (AMD EPYC).", "rev-vdW-DF2 single point in our DFT code, with a search for lower electronic states, 5 runs (128 to 138 atoms): 40 to 63 s each on 16 vCPUs (AMD EPYC).", "RPBE single point in our DFT code, with a search for lower electronic states, 5 runs (128 to 138 atoms): 31 to 39 s each on 16 vCPUs (AMD EPYC).", "HSE06-D3(BJ) single point in our DFT code, with a search for lower electronic states, 3 runs (128 to 133 atoms): 13 to 20 s each on one H200.", "ωB97M-V single point in our DFT code, with a search for lower electronic states, 2 runs (128 to 138 atoms): 30 to 43 s each on one H100.", "ωB97M-V single point in our DFT code, with a search for lower electronic states, 3 runs (129 to 133 atoms): 30 to 44 s each on one H200.", "HSE06-D3(BJ) single point in our DFT code, with a search for lower electronic states, 2 runs (129 to 138 atoms): 19 to 26 s each on one H100.", "search for a molecule's low forms with the learned potential OrbMol-v2, 3 runs (3 to 9 atoms): 8 to 30 s each on 8 vCPUs (AMD EPYC).", "r²SCAN+rVV10 relaxation of a molecule in our DFT code, with the learned potential OrbMol-v2 choosing the steps, 3 runs (3 to 9 atoms): 14 to 22 s each on 16 vCPUs (AMD EPYC).", "r²SCAN+rVV10 single point of a molecule in our DFT code, with a search for lower electronic states, 3 runs (3 to 9 atoms): 32 to 52 s each on 8 vCPUs (AMD EPYC).", "rev-vdW-DF2 single point of a molecule in our DFT code, with a search for lower electronic states, 3 runs (3 to 9 atoms): 18 to 28 s each on 8 vCPUs (AMD EPYC).", "RPBE single point of a molecule in our DFT code, with a search for lower electronic states, 3 runs (3 to 9 atoms): 11 to 18 s each on 8 vCPUs (AMD EPYC).", "HSE06-D3(BJ) single point of a molecule in our DFT code, with a search for lower electronic states, 2 runs (3 to 5 atoms): 20 to 28 s each on 8 vCPUs (AMD EPYC).", "ωB97M-V single point of a molecule in our DFT code, with a search for lower electronic states, 2 runs (3 to 5 atoms): 66 to 72 s each on 8 vCPUs (AMD EPYC).", "HSE06-D3(BJ) single point of a molecule in our DFT code, with a search for lower electronic states (9 atoms): 21 s on one H200.", "ωB97M-V single point of a molecule in our DFT code, with a search for lower electronic states (9 atoms): 25 s on one H100.", "r²SCAN+rVV10 single point of the bulk crystal in our DFT code, with a search for lower electronic states (4 atoms): 4 s on 16 vCPUs (AMD EPYC).", "rev-vdW-DF2 single point of the bulk crystal in our DFT code, with a search for lower electronic states (4 atoms): 4 s on 16 vCPUs (AMD EPYC).", "RPBE single point of the bulk crystal in our DFT code, with a search for lower electronic states (4 atoms): 4 s on 16 vCPUs (AMD EPYC).", "HSE06-D3(BJ) single point of the bulk crystal in our DFT code, with a search for lower electronic states (4 atoms): 14 s on one H200.", "ωB97M-V single point of the bulk crystal in our DFT code, with a search for lower electronic states (4 atoms): 14 s on one H100."]}